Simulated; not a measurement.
{"formula": "Hf2Se3", "space_group": "C2/c", "property": "electric field gradients and quadrupole couplings", "method": {"name": "r²SCAN", "program": "dft", "known_error": "In our tests on 74 crystals, 83 quadrupole couplings of various elements lay typically 10% from the measured ones, and within 25% four times in five, though small ones can be far off."}, "notes": ["The gradients are for atoms at rest. Vzz is the tensor's principal value of largest size. A coupling is the size of eQVzz/h, for the isotope's tabulated quadrupole moment Q (Stone, IAEA, INDC(NDS)-0833, 2021). A site's number counts its element's sites in the structure's order.", "Spin–orbit coupling is left out, which can move the gradients at and beside Hf. In our tests it moved some heavy elements' by next to nothing, and Bi's in Bi₂Se₃ by over half."], "caution": "Some of these results are doubtful; see the notes after them.", "structure": {"cell": {"a": 6.529, "b": 11.262, "c": 6.457, "beta": 109.58}, "sites": [["Hf", "4e", 0, 0.2469, 0.25], ["Hf", "4e", 0, 0.9192, 0.25], ["Se", "4c", 0.25, 0.25, 0], ["Se", "8f", 0.236, 0.4208, 0.5023]], "relaxed_in": "r²SCAN", "starting_structure": "a calculated one from the Alexandria database"}, "values": {"sites": {"Hf1": {"Vzz_1e21_V_per_m2": 5.29, "asymmetry": 0.85, "Vzz_axis": "towards a neighbouring Se", "isotope": "177Hf", "quadrupole_coupling_size_MHz": 431, "highest_NQR_line_MHz": 85.1}, "Hf2": {"Vzz_1e21_V_per_m2": -6.5, "asymmetry": 0.35, "Vzz_axis": "at 72° to its shortest bond (to Se)", "isotope": "177Hf", "quadrupole_coupling_size_MHz": 530, "highest_NQR_line_MHz": 112}, "Se1": {"Vzz_1e21_V_per_m2": -12.8, "asymmetry": 0.12}, "Se2": {"Vzz_1e21_V_per_m2": -1.44, "asymmetry": 0.32}}}, "ground_state": {"method": "r²SCAN", "program": "dft", "energy_above_hull_meV_per_atom": 84, "magnetic_order": "none"}, "notes_on_the_results": {"notes": ["At Se1 and Se2, a coarser mesh of k-points may change the gradient by up to a quarter, or by 0.04 × 10²¹ V/m² where it is small.", "Where the asymmetry is near 1, Vzz's sign and axis say little.", "The remaining notes are on the crystal's structure and ground state.", "Another structure of this formula, one from the Materials Project in space group Cc, lies 66 meV per atom below the crystal."]}, "run_times": {"this_property": ["r²SCAN single point with electric field gradients, 2 runs (10 atoms): 27 s (864 k-points) and 69 s (13×13×13 k-mesh) on 16 vCPUs (Intel Xeon)."]}}